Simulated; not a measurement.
{"formula": "Ca3ZrSi2O9", "space_group": "P2_1/c", "property": "point defect", "of": {"defect": "Nb on Zr's site"}, "method": {"name": "r²SCAN supercell at one k-point, searched from several starting structures in PBEsol, relaxed in VASP, given its energies by single points in our DFT code, corrected for its size, and set against HSE06's band edges", "program": "VASP 6.6.1 for the supercells' structures, with our DFT code for their energies, our DFT code for the band edges and the permittivity, and pydefect 0.10.1 for the correction", "known_error": "Twenty donors' levels were 0.15 eV from measured ones on average, but the seven deeper than 0.1 eV were 0.4 off and the worst 1.4; formation energies were 0.5 eV off for Schottky and Frenkel pairs, nearly all in halides, and a like calculation of neutral oxygen vacancies was 0.8 eV off. All those tests but the oxygen vacancies' had VASP's energies for the supercells, and not our DFT code's. The cells weren't relaxed again in our DFT code, which would usually change the energies only slightly. A capture's relaxation and emission peak are more sensitive to that."}, "notes": ["Charges from +1 to −3 were calculated, in a supercell of 120 atoms whose images lie 12.6 Å apart. There, at one mean-value k-point, away from Γ, VASP relaxed 21 defect structures with PBEsol, and then, with r²SCAN, the best at each charge that the defect held. A relaxation stops, often at its first step in the second functional, once it is predicted to gain under 4 meV more in the first or 8 meV in the second, and that gain is counted. One that runs out of steps may have up to 50 meV left. The size correction (after Kumagai and Oba) uses a static permittivity of 10.1 to 12.6 by axis.", "The remaining notes are on the crystal's structure and ground state.", "The gap in r²SCAN is typically 20 to 30% too narrow, by our tests."], "caution": "Some of these results are doubtful; see the notes after them.", "values": {"host_band_gap_eV": 6.33, "stable_charges": [1, 0, -1, -2], "transition_levels": [{"charges": "+1/0", "above_valence_band_eV": 4.14, "below_conduction_band_eV": 2.2}, {"charges": "0/-1", "above_valence_band_eV": 5.29, "below_conduction_band_eV": 1.04}, {"charges": "-1/-2", "above_valence_band_eV": 6.17, "below_conduction_band_eV": 0.17}], "formation_energy_with_fermi_level_at_valence_band_top_eV": {"+1": -3.72, "0": 0.41, "-1": 5.7, "-2": 11.87}, "formation_energy_with_fermi_level_in_mid_gap_eV": -0.56, "growth_for_these_energies": {"favours_the_defect": "most", "chemical_potentials_from_elements_at_0_K_eV": {"Nb": -0.95, "Zr": -3.54}, "in_equilibrium_with": ["solid CaSiO₃ from the Materials Project", "solid Ca₈Si₅O₁₈ from the Materials Project", "solid Ca₂Nb₂O₇ from the Materials Project", "solid CaNb₂O₄ from the Materials Project"]}, "unpaired_electrons": {"+1": 0, "0": 1, "-1": 2, "-2": 3}, "capture_of_a_carrier": {"charge_before": 0, "captures": "hole", "zero_phonon_line_eV": 4.14, "relaxation_energy_eV": 1.27, "mean_phonon_energy_meV": 73, "huang_rhys_factor": 17.3, "classical_barrier_to_nonradiative_capture_eV": 1.62, "emission_peak_if_radiative_eV": 2.87, "emission_width_at_300_K_eV": 0.76}}, "structure": {"cell": {"a": 7.374, "b": 10.181, "c": 10.425, "beta": 91.09}, "sites": [["Ca", "4e", 0.1183, 0.1721, 0.0883], ["Ca", "4e", 0.3646, 0.0788, 0.3871], ["Ca", "4e", 0.3732, 0.6955, 0.4003], ["Zr", "4e", 0.1228, 0.5643, 0.1149], ["Si", "4e", 0.1674, 0.6234, 0.6833], ["Si", "4e", 0.4017, 0.1352, 0.809], ["O", "4e", 0.0856, 0.0047, 0.2532], ["O", "4e", 0.095, 0.111, 0.511], ["O", "4e", 0.1063, 0.7363, 0.2436], ["O", "4e", 0.1418, 0.6191, 0.5308], ["O", "4e", 0.3061, 0.5002, 0.2631], ["O", "4e", 0.3425, 0.6083, 0.0154], ["O", "4e", 0.3557, 0.235, 0.2246], ["O", "4e", 0.3792, 0.1679, 0.9585], ["O", "4e", 0.3834, 0.6063, 0.7265]], "relaxed_in": "r²SCAN", "starting_structure": "a measured one from the Crystallography Open Database"}, "ground_state": {"method": "r²SCAN", "program": "our DFT code", "energy_above_hull_meV_per_atom": 0, "magnetic_order": "none"}, "notes_on_the_results": {"notes": ["Aligned by the mean electrostatic potential, HSE06's valence-band top lies 0.77 eV below r²SCAN's, and its conduction-band bottom 0.36 eV above r²SCAN's, whose gap is 5.21 eV with the supercell's settings. Unless it is said below, a deep level stays put while those edges move, so its depth changes by that edge's shift.", "The formation energies and levels are from single points in our DFT code with r²SCAN, at the same k-point, on the structures that VASP relaxed: the perfect cell's and the defect's at charges of +1, 0, −1, −2 and −3. The elements' energies are our DFT code's too, as the chemical potentials are. The structures, the spins, the orbitals that decide which states count and the relaxation that follows a capture are VASP's. So are r²SCAN's own gap and band edges above, and the energy by which the perfect crystal traps a carrier, which therefore compares only roughly with the energies here.", "At a charge of +1, it has 6 O at 1.89 to 2.13 Å, where Zr had 6 O at 1.99 to 2.21 Å. At a charge of 0, with one unpaired electron and 88% of the atoms' spin on one Nb, it has 6 O at 1.92 to 2.21 Å, where Zr had 6 O at 1.99 to 2.21 Å. At a charge of −1, with two unpaired electrons and 91% of the atoms' spin on one Nb, it has 6 O at 2.08 to 2.30 Å, where Zr had 6 O at 1.99 to 2.21 Å. At a charge of −2, with three unpaired electrons and 89% of the atoms' spin on one Nb, it has 6 O at 2.25 to 2.34 Å, where Zr had 6 O at 1.99 to 2.21 Å.", "At a charge of 0 the defect can capture a hole from the valence-band top, which frees 4.14 eV. The atoms then move, by 2.2 amu^½ Å in mass-weighted distance, and give 1.27 eV to phonons, so the emission peaks at 2.87 eV. Of that relaxation, 0.40 eV is the correction for the cell's size, mostly for the ions' polarisation beyond it. The motion and its forces are only those within the cell. By the forces that set off that motion, the phonons' mean energy is 73 meV, and so the Huang–Rhys factor is 17. That makes the band 0.72 eV wide at half its height in the cold, and 0.76 eV at 300 K. The two states' parabolas cross 1.6 eV up, which is the classical barrier to capture without light. Any error in HSE06's gap passes into these energies. Stiff modes rule the phonons' mean energy, so the Huang–Rhys factor is a lower bound. This isn't the light of a transition within Nb's own d or f shells, which wasn't calculated. The hole is taken from its band's edge, though by this method it first traps itself in this crystal, by 0.93 eV, which would lower the zero-phonon line by as much. In our tests in GaN, this method's emission peaks were 0.15 to 0.9 eV too low.", "Where Nb has a partly filled d or f shell, its levels are less sure, since r²SCAN misplaces such a shell. That near the conduction-band bottom, and at so high a charge, (−1/−2) may not lie in the gap at all, given the error of the correction for the cell's size.", "With the Fermi level at the valence-band top, the formation energy is 19.63 eV at a charge of −3. By these runs that charge is never stable, and in a larger cell the defect may not keep it.", "O₂ is taken as no richer than at 1000 K and 1 bar, and all else is at 0 K. With the Fermi level less than 3.72 eV above the valence-band top, or less than 0.63 eV below the conduction-band bottom, its energy is below zero, so it would form until it had pushed the Fermi level back.", "The level (−1/−2) lies inside r²SCAN's own conduction band, and would leave the gap if it moved with that edge to HSE06's. By this method, the last electron at a charge of −1 and −2 is bound hardly more deeply, if at all, than one that traps itself in the perfect crystal, which gains 1.03 eV with its self-interaction avoided. So it may belong or pass to the host, and those charges may not be stable. Each charge's spin was chosen at a k-point that splits degenerate levels, and in PBEsol unless another came close there, so a higher one may be the true one. Only the nearest neighbours are listed, so longer bonds may be left out. HSE06 often makes so wide a gap too narrow, by a few tenths of an eV or, in the widest, by over 2 eV, so levels may lie further from one edge or both than is given, and one just inside the true gap may be missed. The edges' error also passes into the formation energies of charged states, and of those with a shallow or localised carrier."]}, "run_times": {"this_property": ["Our DFT code, r²SCAN single point (60 atoms, 12 k-points): 11 s on 16 vCPUs (AMD EPYC).", "Our DFT code, HSE06 single point with band energies (60 atoms, 12 k-points, bands at 4 k-points): 5.7 min on 32 vCPUs (AMD EPYC).", "Our DFT code, r²SCAN single point with band energies (60 atoms, 36 k-points, bands at 4 k-points): 20 s on 16 vCPUs (AMD EPYC).", "Our DFT code, r²SCAN DFPT Γ-point phonons, permittivity and Born charges with their ground state (60 atoms, 12 k-points, further k-points of its own for the field's response): 5.7 min on 16 vCPUs (AMD EPYC).", "pydefect, finite-size charge corrections, 24 runs: 2 to 4 s each on 4 vCPUs, summing to 64 s.", "Our DFT code, r²SCAN single point, 6 runs (120 atoms, 1 k-point): from 83 s (charged cell) to 4.8 min (spin-polarised, charged cell) on 4 vCPUs (Intel Xeon), summing to 17 min.", "Its runs, timed or not, include those on the perfect crystal, and any on an element, but not those behind its hull of competing phases."]}}